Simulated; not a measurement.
{"formula": "Sr2CaMgSe4", "space_group": "P2/m", "property": "Seebeck coefficient against doping and temperature", "of": {"carriers": "holes"}, "method": {"name": "Boltzmann equation at a constant relaxation time, on r²SCAN's bands with spin–orbit coupling and without rVV10", "program": "The DFT code and BoltzTraP2 26.3.1", "known_error": "In our only tests with gaps over 1 eV in r²SCAN, on three oxides and TiCoSb, whose gaps reach 2.2 eV, it fell short of all 14 measured coefficients, typically by a third."}, "notes": ["BoltzTraP2 interpolated the bands from 284 k-points that symmetry leaves distinct, and misses further points near the edges by about 1 meV.", "Each mass is that of one parabolic band with as many holes and the same conductivity or Seebeck coefficient.", "The values without an axis are for grains of all orientations side by side. In so low a symmetry the axes are the conductivity's principal ones, which are found anew at each doping and temperature.", "While one sign of carrier conducts, the coefficient depends on how the relaxation time changes with energy, and not on its length. The second set of values has scattering in proportion to the density of states, which in doped crystals missed measurements by more, nearly always falling short, and sometimes had the wrong sign.", "The highest power factor is sought among the dopings of 10¹⁷ to 10²¹ per cm³ that give the coefficient the carriers' own sign, and leave the Fermi level within 0.5 eV of the gap.", "Doping only moves the Fermi level in the static crystal's bands, which is crude at 10²¹ per cm³. Phonon drag and polarons are left out, and whether the crystal can be so doped or so heated isn't calculated.", "The remaining notes are on the crystal's structure and ground state.", "The gap in r²SCAN+rVV10 is typically 20 to 30% too narrow, by our tests."], "structure": {"cell": {"a": 7.32, "b": 4.219, "c": 7.316, "beta": 109.53}, "sites": [["Sr", "1a", 0, 0, 0], ["Sr", "1f", 0, 0.5, 0.5], ["Ca", "1e", 0.5, 0.5, 0], ["Mg", "1g", 0.5, 0, 0.5], ["Se", "2m", 0.2692, 0, 0.7489], ["Se", "2n", 0.2759, 0.5, 0.2671]], "relaxed_in": "r²SCAN+rVV10", "starting_structure": "a calculated one from the Alexandria database"}, "values": {"net_doping_per_cm3": [1e+18, 1e+19, 1e+20, 1e+21], "seebeck_coefficient_microvolt_per_K": {"300 K": [465, 277, 126, 37], "600 K": [585, 388, 205, 74], "900 K": [650, 452, 261, 106]}, "seebeck_coefficient_with_scattering_by_density_of_states_microvolt_per_K": {"300 K": [365, 183, 70, 8], "600 K": [493, 299, 132, 20], "900 K": [563, 366, 181, 38]}, "seebeck_coefficient_by_axis_microvolt_per_K": {"best conducting": {"300 K": [442, 255, 118, 38], "600 K": [572, 377, 200, 76], "900 K": [644, 446, 258, 106]}, "second": {"300 K": [482, 292, 131, 36], "600 K": [592, 395, 208, 75], "900 K": [651, 453, 265, 111]}, "third": {"300 K": [484, 294, 131, 37], "600 K": [593, 396, 209, 71], "900 K": [655, 457, 261, 100]}}, "conductivity_over_relaxation_time_1e18_per_ohm_m_s": {"300 K": [0.039, 0.38, 3.4, 25], "600 K": [0.033, 0.33, 3.2, 24], "900 K": [0.029, 0.29, 2.8, 23]}, "conductivity_over_relaxation_time_by_axis_1e18_per_ohm_m_s": {"best conducting": {"300 K": [0.052, 0.48, 3.7, 27], "600 K": [0.038, 0.37, 3.4, 26], "900 K": [0.032, 0.32, 3.0, 24]}, "second": {"300 K": [0.033, 0.33, 3.3, 25], "600 K": [0.031, 0.31, 3.0, 24], "900 K": [0.028, 0.28, 2.7, 22]}, "third": {"300 K": [0.033, 0.32, 3.3, 25], "600 K": [0.031, 0.31, 3.0, 24], "900 K": [0.028, 0.28, 2.7, 22]}}, "fermi_level_below_the_valence_band_top_eV": {"300 K": [-0.07, 0.0, 0.09, 0.31], "600 K": [-0.21, -0.09, 0.05, 0.29], "900 K": [-0.38, -0.2, 0.0, 0.27]}, "conductivity_mass_in_electron_masses": {"300 K": [0.72, 0.74, 0.82, 1.1], "600 K": [0.84, 0.85, 0.89, 1.2], "900 K": [0.96, 0.96, 0.99, 1.3]}, "seebeck_mass_in_electron_masses": {"300 K": [0.8, 0.84, 1.0, 1.2], "600 K": [1.0, 1.0, 1.1, 1.3], "900 K": [1.1, 1.1, 1.1, 1.3]}, "highest_power_factor_over_relaxation_time_1e10_W_per_m_K2_s": {"300 K": 5.5, "600 K": 15, "900 K": 27}, "doping_at_that_power_factor_per_cm3": {"300 K": 1e+20, "600 K": 3e+20, "900 K": 5e+20}, "seebeck_coefficient_at_that_power_factor_microvolt_per_K": {"300 K": 116, "600 K": 131, "900 K": 141}, "gap_of_these_bands_eV": 2.5}, "ground_state": {"method": "r²SCAN+rVV10", "program": "dft", "energy_above_hull_meV_per_atom": 49, "magnetic_order": "none"}, "notes_on_the_results": {"notes": ["The bands have a gap of 2.50 eV, against a gap of 2.61 eV without spin–orbit coupling.", "Within 0.3 eV of their top, the valence bands have maxima at Γ (one valley) and at Γ (one valley, 0.05 eV lower)."]}, "run_times": {"this_property": ["r²SCAN single point, 2 runs (8 atoms): 10 s (48 k-points) and 21 s (200 k-points) on 4 vCPUs (AMD EPYC).", "r²SCAN single point with band energies, 2 runs (8 atoms, 48 k-points): 12 s (bands at 10 k-points) and 26 s (bands at 114 k-points) on 4 vCPUs (AMD EPYC).", "r²SCAN+SOC single point with band energies, 3 runs (8 atoms, 48 k-points): from 19 s (bands at 63 k-points) to 59 s (bands at 140 k-points) on 16 vCPUs (Intel Xeon), summing to 2.0 min.", "BoltzTraP2, band interpolation and Boltzmann transport (8 atoms, 9 bands, 284 irreducible k-points): 7 s on 4 vCPUs (Intel Xeon).", "BoltzTraP2, band interpolation and search for valleys (8 atoms, 9 bands, 284 irreducible k-points): 3 s on 4 vCPUs (Intel Xeon).", "Together these used 37 vCPU-minutes."]}}